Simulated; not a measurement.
{"molecule": "GaOF", "what": "The cross section and rate for the ionisation of fluorooxogallium by electrons, with its polarisability, in the gas", "formula": "FGaO", "about": "Each species is calculated as one molecule in vacuum, in its lowest form found. Molecules are chosen to fill series, and some have never been made.", "series": ["The ions of MOF, in the gas", "The ions of Ga(O)X, in the gas"], "method": {"structure": "The lowest form found of the neutral, a singlet, from starts that the learned potential OrbMol-v2 proposed. It was relaxed in ωB97X-D3(BJ), in PySCF.", "cross_section": "The binary-encounter-Bethe (BEB) model of Kim and Rudd (Phys. Rev. A 50, 3954), a formula with no fitted constant, on the binding and kinetic energies of Hartree–Fock orbitals from PySCF 2.15.1. Those are in def2-TZVP. The level with the largest share (100%) of the orbital that ωB97X-D3(BJ)'s ion lacks is moved to ωB97M-V's vertical ionisation energy, as is any that lies above that, and the others keep Hartree–Fock's energies, which are often too deep. The rates depend strongly on those levels, so they're rougher than the peak. It's the total over all the ions that a collision gives, but leaves out excitation followed by autoionisation. Orbitals of like energies are listed together. Atoms beyond Ne have that basis uncontracted, and SBKJC core potentials, after Huo and Kim (Chem. Phys. Lett. 319, 576). Ionisation from those cores is left out.", "on_G₀W₀'s_levels": "The same sum, on ωB97X-D3(BJ)'s orbitals in that basis, with their binding energies from PySCF's G₀W₀ (density-fitted, by analytic continuation), and with no level moved. Each estimates a band of the photoelectron spectrum, without spin–orbit coupling, though beyond about 20 eV a real band often breaks up into satellites. Levels that DFT puts deeper than 40 eV only keep DFT's energies, and are marked so. A level's make-up is Löwdin's, in the free atoms' orbitals.", "dipole_and_polarisability": "ωB97M-V without its VV10 term, in PySCF, with all electrons in x2c-TZVPPall and diffuse functions. The polarisability is the electronic part alone, from the dipole in small static fields."}, "checks_against_measurements": ["On 13 measured peak cross sections of main-group molecules (etchants, CO2 and halides of Si, Ga, Ge and Sn), BEB on Hartree–Fock's levels is off by a mean of 1.54 Å² (20.6%), and it misses the limits that were set beforehand (20% in values, 50% in their differences, and 85% of those with the right sign). Its mean signed error is -9.8%, and its largest is 3.71 Å². Its differences between related molecules are 38% off, and 10 of the 11 that are clearly not zero have the right sign. On those 13, BEB on G₀W₀'s levels is off by 22.7%, and misses the limits too. On 7 more (alcohols, oxides of nitrogen and C2H2), which are too few to judge, the two are off by 12.5% and 20.6%, or 16.1% and 19.5% with a rough value for SiMe4.", "The rates, and the cross sections away from the peak, aren't checked.", "On 240 measured photoelectron bands up to 20 eV, of 50 small closed-shell molecules with no metal (matched in order), G₀W₀ is off by a mean of 0.24 eV (1.6%) and at most 1.0 eV, which passes the limit of 3% that was set beforehand. On 58 measured first bands of closed shells, many with heavy atoms, G₀W₀ is off by a mean of 0.15 eV (1.3%) and at most 0.5 eV, which passes the limit of 3% that was set beforehand. Radicals' aren't checked.", "On 16 measured polarisabilities (of hydrides, halides, three metallocenes and OsO4), ωB97M-V is off by a mean of 0.31 Å³ (3.6%), which passes the limit of 6% that was set beforehand, as do its trends. It had no case like this one, so this counts as unchecked."], "vertical_ionisation_energy_eV": {"ωB97M-V": 10.71, "PBE0-D3(BJ)": 10.67, "r²SCAN-D4": 10.79, "B2GP-PLYP-D3(BJ)": 10.92, "CCSD(T)": 10.98}, "Hartree–Fock_orbitals_[binding_eV,kinetic_eV,electrons]": [[12.0, 58.7, 4, "moved to the ionisation energy"], [13.3, 56.0, 2], [18.2, 84.2, 4], [19.3, 81.3, 2], [31.1, 191.9, 2], [33.9, 352.0, 8], [35.0, 226.0, 2], [43.3, 107.7, 2], [125.1, 166.7, 6], [181.0, 88.6, 2], [558.5, 794.7, 2], [716.0, 1013.4, 2]], "BEB_cross_section_Å²": {"12 eV": 0.197, "15 eV": 0.742, "20 eV": 1.67, "30 eV": 3.19, "50 eV": 4.71, "70 eV": 5.29, "100 eV": 5.48, "200 eV": 4.89, "500 eV": 3.27, "1000 eV": 2.12}, "its_peak": {"eV": 98, "Å²": 5.48}, "BEB_rate_coefficient_for_Maxwellian_electrons_m³_per_s": {"kT = 2 eV": {"value": 1.1e-16, "with_the_methods'_highest_and_lowest_ionisation_energies": [9.4e-17, 1.1e-16]}, "kT = 3 eV": {"value": 9.3e-16, "with_the_methods'_highest_and_lowest_ionisation_energies": [8.4e-16, 9.5e-16]}, "kT = 5 eV": {"value": 6.2e-15, "with_the_methods'_highest_and_lowest_ionisation_energies": [5.8e-15, 6.2e-15]}, "kT = 10 eV": {"value": 3.3e-14, "with_the_methods'_highest_and_lowest_ionisation_energies": [3.2e-14, 3.3e-14]}}, "on_G₀W₀'s_levels": {"G₀W₀_levels_[binding_eV,kinetic_eV,electrons,make-up]": [[10.9, 61.5, 4, "87% O 2p"], [12.8, 60.9, 2, "68% O 2p"], [16.1, 85.3, 4, "94% F 2p"], [17.6, 80.9, 2, "78% F 2p"], [26.2, 254.9, 2, "58% Ga 3d, 31% O 2s"], [28.8, 353.6, 8, "100% Ga 3d"], [29.5, 163.9, 2, "50% O 2s, 35% Ga 3d"], [37.4, 108.3, 2, "87% F 2s"], [107.1, 165.6, 6, "100% Ga 3p", "DFT's"], [157.9, 87.9, 2, "100% Ga 3s", "DFT's"], [522.5, 794.0, 2, "100% O 1s", "DFT's"], [674.4, 1012.9, 2, "100% F 1s", "DFT's"]], "BEB_cross_section_Å²": {"12 eV": 0.147, "15 eV": 0.684, "20 eV": 1.74, "30 eV": 3.35, "50 eV": 5.04, "70 eV": 5.68, "100 eV": 5.89, "200 eV": 5.3, "500 eV": 3.57, "1000 eV": 2.33}, "its_peak": {"eV": 100, "Å²": 5.89}, "BEB_rate_coefficient_for_Maxwellian_electrons_m³_per_s": {"kT = 2 eV": 9.8e-17, "kT = 3 eV": 8.9e-16, "kT = 5 eV": 6.2e-15, "kT = 10 eV": 3.4e-14}, "agreement": "Its first level, at 10.94 eV, is 2% above ωB97M-V's vertical ionisation energy. Its peak is 8% above that on Hartree–Fock's levels, and its rate at kT = 3 eV is 5% below theirs."}, "in_ωB97M-V": {"dipole_moment_D": 2.61, "mean_polarisability_Å³": 4.52}, "atoms_in_ωB97X-D3(BJ)_Å": "Ga 0.000 0.000 0.000; O 1.529 -0.178 0.566; F -1.598 0.183 -0.590", "run_times": ["ωB97X-D3(BJ) relaxations of a neutral species, with its vibrations, and its single points in four functionals and with spin–orbit coupling, and its ions at that structure, its Hartree–Fock orbitals and its dipole in small fields, in PySCF (3 atoms): 126 s on 4 vCPUs (AMD EPYC).", "ωB97X-D3(BJ) single points of a neutral and its cation, with the neutral's Hartree–Fock orbitals and G0W0 levels, in PySCF (3 atoms): 21 s on 4 vCPUs (AMD EPYC)."]}